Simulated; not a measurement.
{"formula": "BiOF", "space_group": "Pnma", "property": "lattice thermal conductivity", "of": {"temperature_K": 300}, "method": {"name": "the phonons' Boltzmann equation with three-phonon, four-phonon and isotope scattering, and wave-like tunnelling between branches, on forces from r²SCAN+rVV10", "program": "The DFT code, phono3py 4.13 and FourPhonon 1.3, with our own scripts for the force constants", "known_error": "In our test of r²SCAN+rVV10 near 300 K on 14 crystals of layers or chains, and none of molecules, it was typically a factor of 1.4 from the measured value, and mostly too high."}, "notes": ["The crystal is taken as perfectly ordered, and any mixing of its elements on one kind of site, as in a solid solution, would usually lower the conductivity, and greatly if their masses differ widely.", "The conductivity is a mean over directions, for the perfect lattice as it is at 0 K, whether or not that survives to this temperature.", "The force constants were fitted to the forces in 118 randomly displaced supercells, with Born charges found by perturbation theory with r²SCAN.", "The strongest bonds set the cubic forces' share, which says little of a loosely held atom.", "The carriers' medians are weighted by the heat that each mode carries, and that of the free path needn't be the product of the other two. These medians follow whichever modes still carry the heat, so more scattering can raise them.", "The carriers' speed along a direction is only its part that way, and the figures that name no direction are of the mean.", "Branches are counted from the lowest at each wavevector.", "The phonons' mesh has 637 wavevectors, and a listed mode's share of the heat is that of all its equivalent wavevectors together. The modes nearest Γ also stand for the longer waves that the mesh misses, so their shares, and those of the lowest frequencies, depend on the mesh. The four-phonon rates are sampled at random, so the lifetime and share of a mode that is scattered mostly that way can be far off.", "Tunnelling between branches is in the conductivity, and is left out of the shares of the heat and of the medians.", "Wavevectors q are in the reciprocal axes of the conventional cell.", "The vibrations are calculated without spin–orbit coupling, which can shift them with such heavy atoms.", "The remaining notes are on the crystal's structure and ground state.", "Without spin–orbit coupling, a wide gap in r²SCAN+rVV10 of an oxide of Bi is typically within about 10% of the measured edge of absorption.", "With spin–orbit coupling a gap in r²SCAN+rVV10 is usually too narrow, so it needn't be nearer the real one than the gap without."], "caution": "Some of these results are doubtful; see the notes after them.", "values": {"conductivity_W_per_m_K": 1.9, "conductivity_by_axis_W_per_m_K": {"a": 1.5, "b": 2.9, "c": 1.4}, "isotopically_pure_conductivity_W_per_m_K": 1.9, "conductivity_in_100_nm_grains_W_per_m_K": 1.8, "conductivity_by_axis_within_one_100_nm_grain_W_per_m_K": {"a": 1.4, "b": 2.6, "c": 1.2}, "frequency_below_which_heat_is_carried_in_100_nm_grains_cm-1": {"50%": 64, "90%": 345}, "percent_of_heat_by_the_lowest_three_branches_in_100_nm_grains": 44, "lattice_thermal_diffusivity_mm2_per_s": 0.75, "isochoric_heat_capacity_MJ_per_m3_K": 2.56, "heat_carriers": {"median_free_path_nm": 3.7, "median_speed_km_per_s": 1.8, "median_lifetime_ps": 2.7, "percent_of_heat_capacity_that_carries_half_the_heat": 4.3}, "heat_carriers_along_the_best_direction": {"median_speed_km_per_s": 1.5, "median_lifetime_ps": 2.1, "percent_of_heat_capacity_that_carries_half_the_heat": 4.7}, "heat_carriers_along_the_worst_direction": {"median_speed_km_per_s": 1.3, "median_lifetime_ps": 3.2, "percent_of_heat_capacity_that_carries_half_the_heat": 0.99}, "frequency_below_which_heat_is_carried_cm-1": {"50%": 56, "90%": 335}, "percent_of_heat_by_frequency_cm-1": {"0 to 50": 46, "50 to 100": 24, "100 to 150": 8, "150 to 200": 6, "200 to 250": 2, "250 to 300": 2, "300 to 350": 4, "350 to 400": 3, "400 to 450": 3, "over 450": 3}, "percent_of_heat_by_branch": {"1": 16, "2": 19, "3": 14, "4": 7, "5": 4, "6": 4, "7 to 36": 36}, "modes_that_carry_the_most_heat": [{"branch": 3, "at": "q = (0, 1/13, 0)", "equivalent_wavevectors": 2, "frequency_cm-1": 27, "speed_km_per_s": 3.8, "lifetime_ps": 19, "percent_of_heat": 2.4}, {"branch": 3, "at": "q = (0, 0, 1/7)", "equivalent_wavevectors": 2, "frequency_cm-1": 24, "speed_km_per_s": 3.6, "lifetime_ps": 18, "percent_of_heat": 1.9}, {"branch": 2, "at": "q = (0, 1/13, 1/7)", "equivalent_wavevectors": 4, "frequency_cm-1": 20, "speed_km_per_s": 2.1, "lifetime_ps": 27, "percent_of_heat": 1.8}, {"branch": 2, "at": "q = (1/7, 1/13, 1/7)", "equivalent_wavevectors": 8, "frequency_cm-1": 25, "speed_km_per_s": 2.1, "lifetime_ps": 14, "percent_of_heat": 1.6}, {"branch": 3, "at": "q = (0, 1/13, 1/7)", "equivalent_wavevectors": 4, "frequency_cm-1": 32, "speed_km_per_s": 3.3, "lifetime_ps": 9.4, "percent_of_heat": 1.5}, {"branch": 3, "at": "q = (1/7, 0, 0)", "equivalent_wavevectors": 2, "frequency_cm-1": 25, "speed_km_per_s": 3.2, "lifetime_ps": 14, "percent_of_heat": 1.4}, {"branch": 1, "at": "q = (1/7, 1/13, 0)", "equivalent_wavevectors": 4, "frequency_cm-1": 18, "speed_km_per_s": 1.8, "lifetime_ps": 28, "percent_of_heat": 1.4}, {"branch": 1, "at": "q = (1/7, 1/13, 1/7)", "equivalent_wavevectors": 8, "frequency_cm-1": 20, "speed_km_per_s": 1.7, "lifetime_ps": 14, "percent_of_heat": 1.1}], "heat_capacity_weighted_anharmonic_linewidth_percent_of_frequency": 5.3, "cubic_forces_at_classical_thermal_displacements_percent_of_harmonic": 16, "four_phonon_percent_of_heat_carrying_phonons_scattering": 23, "tunnelling_percent_of_conductivity": 18}, "structure": {"cell": {"a": 6.227, "b": 3.742, "c": 7.329}, "sites": [["Bi", "4c", 0.2194, 0.25, 0.0888], ["O", "4c", 0.3626, 0.25, 0.4353], ["F", "4c", 0.4519, 0.25, 0.8328]], "relaxed_in": "r²SCAN+rVV10", "starting_structure": "a calculated one from the Materials Project"}, "ground_state": {"method": "r²SCAN+rVV10", "program": "dft", "energy_above_hull_meV_per_atom": 14, "magnetic_order": "none"}, "notes_on_the_results": {"notes": ["Across weak bonds the value is the least sure: in three layered crystals, other random supercells moved it by 11 to 24%, and the ratio of the best direction to the worst by up to 37%. The middle principal value, 1.54, may be too high, since 21% of it is tunnelling between modes, which this method overestimates across weakly bound chains or molecules.", "The conductivity would be 28% higher without four-phonon scattering, and unchanged in the relaxation-time approximation.", "Our own correction for the longest sound waves, which phono3py's mesh samples poorly, gives 7% of the conductivity.", "The grains' walls are taken to scatter every phonon. The conductivity in grains includes 0.35 W/(m K) of tunnelling, which was calculated again with the walls' scattering added to the modes' widths. The values by axis within one grain include tunnelling.", "Tunnelling isn't calculated again for the mean values without four-phonon scattering and with one isotope of each element, but is held at 0.35 W/(m K).", "By the fitted force constants, the lowest optical mode at Γ is 38 cm⁻¹, moving the atoms mostly along b, with 93% of its kinetic energy on Bi; and the lowest mode of the waves that double the cell, at q = (0, 0, 1/2), is 27 cm⁻¹, moving the atoms mostly along b, with 90% of its kinetic energy on Bi. Under 40 cm⁻¹ the fit can be off by tens of cm⁻¹, and can hide a weak instability. A mode can be low because its atoms are heavy, so these shares needn't show which atom is held most loosely.", "At 300 K its phonons are strongly damped. Heat then also shifts their frequencies, which is left out, and can change the value by a third or more.", "A separate calculation of its harmonic spectrum, by frozen waves, found no imaginary mode at its own wavevectors.", "The remaining notes are on the crystal's structure and ground state.", "The crystal lies 14 meV per atom above another structure of this formula, a measured one (COD 1008842) in space group P4/nmm."]}, "run_times": {"this_property": ["Drawing of randomly displaced supercells: 2 s on 4 vCPUs (AMD EPYC).", "r²SCAN+rVV10 single point, 36 runs: from 12 s to 27 s (both of those: 36 atoms, 2×2×2 k-mesh) on 4 vCPUs, summing to 11 min.", "r²SCAN+rVV10 single point, 86 runs: from 6 s to 23 s (both of those: 60 atoms, 4 k-points) on 16 vCPUs, summing to 16 min.", "r²SCAN DFPT permittivity and Born charges with their ground state (12 atoms, 48 k-points, further k-points of its own for the field's response): 12 s on 16 vCPUs (AMD EPYC).", "phono3py and FourPhonon, phonon Boltzmann transport with three-phonon scattering and randomly sampled four-phonon processes, after a fit of force constants to given forces (12 atoms, 637 three-phonon q-points): 2.5 min on 16 vCPUs (Intel Xeon).", "Together these used 5.7 vCPU-hours."]}}